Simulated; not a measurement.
{"material": "amorphous In₉₄Ga₆ oxide", "family": "amorphous oxide semiconductors", "design": {"base": "In", "second": "Ga", "second_percent": 6, "third": null, "third_percent": 0, "fourth": null, "fourth_percent": 0}, "nominal_atomic_percent": {"Ga": 2.4, "In": 37.6, "O": 60.0}, "method": "One cell of this glass, which learned potentials quenched from the melt and DFT then relaxed. One cell's values scatter about the glass's. Springs kept the hot anions from pairing. So fast a quench leaves more disorder than a real glass has, and the composition may really crystallise or unmix. VASP then calculated the cells in r²SCAN+rVV10 at one k-point, without spin. A cell counts as relaxed if no force is over 0.15 eV/Å. A learned potential proposes how the ions follow a strain or a field, and directions in which it slides are pinned. That can leave one cell's modulus a fifth too high. The moduli are Voigt's averages, an upper bound. Neighbours are counted within 1.32 times the cation's usual distance to its three nearest anions, and their means are over the cations. The mean bond length averages each kind of bond's median. The formation energy is from the elements' crystals and molecules, whose runs had their own cutoff and k-meshes, with no correction. The electrons' responses are plain r²SCAN's. ε∞ is from our DFT code, by perturbation theory on a 3×3×3 mesh, with the cells as VASP had relaxed them. The ions' part of κ is VASP's, with Born charges from a finite field at one k-point. The spectrum is VASP's, of independent electrons on a 3×3×3 mesh, with the empty bands raised by HSE06's shift. Tauc's line is fitted where α is 30,000 to 200,000 per cm, and no gap is given where it ends well below the cells' lowest transitions. The index is at 633 nm, from our DFT code's ε∞, with that spectrum's dispersion.", "check_against_measurements": {"summary": "Against measurements on dense films and bulk glasses of oxides and oxynitrides, this method's mean error, and its root-mean-square error in a change, were: density 1% low and 5% (45 cases); Young's modulus 18% low and 21% (29 cases); index 1% high and 3% (34 cases); dielectric constant κ 3% low and 37% (76 cases); Tauc gap 13% low and 23% (31 cases, and 1 with no value). Over amorphous materials of all sorts, they were 1% high and 2% for 50 bond lengths, and 1% high and 13% for 53 coordination numbers. No formation energy or thermal conductivity was compared. Those cases had ε∞ from VASP's finite field at one k-point, so the index and κ with our DFT code's ε∞ haven't been compared with measurements.", "properties": {"density": {"bar": "met", "least_change_taken_as_resolved": "12%"}, "Young's modulus": {"bar": "missed, with an error in a change of 21% (23% among films), against a bar of 11% and 64% for predicting no change", "least_change_taken_as_resolved": "26%"}, "refractive index": {"bar": "missed, with an error in a change of 4.1% among films, against a bar of 3.5% and 19% for predicting no change", "least_change_taken_as_resolved": "7%"}, "dielectric constant κ": {"bar": "missed, with an error in a change of 37% (45% among films), against a bar of 15% and 90% for predicting no change", "least_change_taken_as_resolved": "57%"}, "mean bond length": {"bar": "missed, with an error in a change of 2.7% among films, against a bar of 2% and 22% for predicting no change", "least_change_taken_as_resolved": "4%"}, "mean coordination number": {"bar": "missed, with an error in a change of 13% (15% among films), against a bar of 10% and 69% for predicting no change", "least_change_taken_as_resolved": "17%"}}}, "atoms_in_the_cell": {"Ga": 3, "In": 37, "O": 60}, "density_g_per_cm3": 6.743, "youngs_modulus_gpa": 106.291, "mean_coordination": 5.475, "mean_bond_length_angstrom": 2.134, "formation_energy_ev_per_atom": -1.799, "static_dielectric_constant": 15.22, "refractive_index": 2.192, "bulk_modulus_gpa": 109.721, "shear_modulus_gpa": 39.704, "electronic_dielectric_constant": 4.464, "hse06_gap_between_levels_at_gamma_ev": 2.093, "failures": [], "structure_from_the_learned_potential": {"cubic_cell_side_angstrom": 11.036, "positions_angstrom": {"Ga": [[0.569, 1.83, 5.174], [2.094, 6.867, 6.188], [10.115, 7.507, 7.564]], "In": [[7.412, 3.088, 4.743], [2.368, 10.059, 0.166], [2.67, 7.462, 3.194], [1.414, 4.323, 7.436], [2.617, 1.584, 8.498], [1.764, 4.558, 3.782], [7.5, 5.154, 7.745], [3.806, 1.779, 5.412], [7.345, 7.923, 5.373], [7.987, 7.425, 10.096], [4.546, 10.129, 3.03], [5.106, 8.258, 7.482], [0.055, 10.1, 8.635], [4.761, 7.158, 0.619], [6.966, 3.913, 10.96], [8.181, 8.989, 2.136], [10.034, 4.613, 10.005], [6.801, 0.061, 5.235], [5.886, 9.925, 10.674], [2.146, 9.896, 6.021], [7.227, 1.017, 2.158], [4.398, 1.771, 0.447], [4.621, 4.102, 2.554], [4.769, 5.104, 5.677], [10.024, 10.327, 5.265], [2.058, 4.441, 0.214], [2.118, 7.3, 9.309], [4.473, 4.747, 8.933], [0.712, 10.298, 2.612], [7.437, 5.679, 2.463], [10.069, 3.534, 2.113], [7.929, 10.355, 8.218], [9.873, 5.4, 4.883], [6.057, 2.01, 8.275], [9.633, 0.706, 0.079], [9.28, 2.341, 7.638], [10.994, 6.954, 1.282]], "O": [[4.325, 1.349, 7.381], [3.578, 3.602, 4.362], [9.117, 6.903, 6.1], [2.727, 5.547, 2.156], [8.598, 5.018, 0.682], [8.039, 10.586, 0.779], [5.701, 3.952, 7.261], [4.012, 8.798, 10.518], [2.545, 3.581, 9.191], [10.188, 1.252, 6.144], [6.649, 8.148, 0.562], [7.931, 7.356, 3.484], [6.071, 2.758, 1.606], [5.275, 3.043, 9.972], [1.627, 0.009, 7.687], [9.856, 9.709, 3.289], [0.153, 3.496, 0.377], [6.63, 0.403, 9.501], [8.687, 4.313, 3.503], [3.049, 8.203, 7.39], [9.133, 6.166, 8.78], [8.247, 9.747, 6.137], [6.171, 6.577, 6.597], [5.743, 1.792, 4.694], [6.105, 4.742, 4.048], [5.737, 5.414, 1.283], [6.4, 5.713, 9.545], [0.396, 0.007, 0.675], [0.388, 2.944, 3.721], [8.745, 2.219, 1.126], [9.645, 0.563, 9.014], [1.897, 2.495, 6.313], [9.26, 7.802, 0.743], [0.82, 6.666, 7.719], [6.674, 10.146, 3.319], [10.966, 5.581, 2.899], [3.242, 5.451, 7.286], [1.139, 8.956, 9.941], [3.664, 10.811, 4.869], [0.829, 5.257, 5.568], [1.65, 8.211, 4.897], [5.342, 0.124, 1.272], [10.99, 9.119, 6.764], [4.472, 8.102, 2.5], [3.186, 3.119, 1.355], [6.575, 8.747, 8.851], [9.317, 8.775, 8.804], [5.732, 9.242, 5.786], [3.272, 6.248, 4.812], [0.69, 6.008, 10.582], [3.462, 6.009, 10.323], [7.511, 1.187, 7.027], [8.092, 3.421, 9.125], [1.343, 8.356, 1.836], [8.239, 1.301, 4.003], [0.904, 0.068, 4.593], [8.593, 4.024, 6.248], [2.733, 10.673, 2.12], [10.804, 3.568, 8.358], [3.242, 0.645, 10.216]]}}, "structure_relaxed_by_dft": {"cubic_cell_side_angstrom": 11.008, "positions_angstrom": {"Ga": [[0.57, 1.831, 5.155], [2.073, 6.859, 6.162], [10.083, 7.486, 7.556]], "In": [[7.396, 3.078, 4.728], [2.366, 10.017, 0.155], [2.653, 7.454, 3.179], [1.405, 4.324, 7.419], [2.613, 1.586, 8.478], [1.753, 4.548, 3.757], [7.485, 5.154, 7.714], [3.803, 1.784, 5.396], [7.304, 7.915, 5.36], [7.96, 7.387, 10.083], [4.538, 10.104, 3.033], [5.078, 8.236, 7.503], [0.051, 10.077, 8.624], [4.746, 7.123, 0.622], [6.969, 3.867, 10.949], [8.171, 8.962, 2.134], [10.024, 4.609, 9.983], [6.773, 0.061, 5.232], [5.88, 9.89, 10.657], [2.148, 9.874, 6.015], [7.207, 1.008, 2.165], [4.378, 1.75, 0.464], [4.616, 4.085, 2.561], [4.754, 5.105, 5.666], [10.0, 10.295, 5.247], [2.059, 4.421, 0.217], [2.118, 7.27, 9.279], [4.471, 4.734, 8.917], [0.721, 10.291, 2.595], [7.416, 5.674, 2.452], [10.034, 3.529, 2.098], [7.908, 10.322, 8.195], [9.834, 5.419, 4.855], [6.058, 2.021, 8.271], [9.598, 0.73, 0.063], [9.252, 2.337, 7.61], [10.979, 6.949, 1.265]], "O": [[4.326, 1.362, 7.361], [3.562, 3.604, 4.361], [9.061, 6.878, 6.102], [2.726, 5.544, 2.133], [8.59, 5.027, 0.664], [8.029, 10.564, 0.781], [5.691, 3.943, 7.235], [4.008, 8.76, 10.47], [2.538, 3.579, 9.174], [10.166, 1.242, 6.135], [6.631, 8.115, 0.591], [7.939, 7.328, 3.493], [6.048, 2.741, 1.621], [5.253, 3.036, 9.969], [1.635, 0.003, 7.685], [9.852, 9.661, 3.274], [0.158, 3.467, 0.375], [6.611, 0.399, 9.477], [8.661, 4.303, 3.485], [3.026, 8.196, 7.371], [9.115, 6.14, 8.76], [8.228, 9.715, 6.126], [6.14, 6.57, 6.59], [5.723, 1.783, 4.623], [6.095, 4.746, 4.047], [5.727, 5.381, 1.275], [6.389, 5.709, 9.52], [0.388, 0.016, 0.652], [0.388, 2.926, 3.684], [8.68, 2.251, 1.082], [9.616, 0.572, 8.978], [1.898, 2.497, 6.304], [9.237, 7.78, 0.739], [0.812, 6.631, 7.699], [6.67, 10.084, 3.335], [10.939, 5.575, 2.882], [3.241, 5.451, 7.277], [1.127, 8.913, 9.919], [3.662, 10.787, 4.858], [0.816, 5.239, 5.542], [1.623, 8.208, 4.867], [5.338, 0.109, 1.282], [10.961, 9.091, 6.752], [4.465, 8.079, 2.495], [3.168, 3.098, 1.374], [6.567, 8.715, 8.846], [9.289, 8.753, 8.803], [5.703, 9.236, 5.817], [3.269, 6.25, 4.794], [0.695, 5.988, 10.544], [3.458, 5.986, 10.304], [7.481, 1.186, 6.992], [8.04, 3.385, 9.087], [1.359, 8.355, 1.799], [8.239, 1.294, 3.988], [0.913, 0.071, 4.577], [8.577, 4.018, 6.225], [2.74, 10.667, 2.103], [10.771, 3.556, 8.339], [3.246, 0.628, 10.183]]}}, "run_times": ["melt and quench on the learned potential PET-MAD-S 1.6, 4 runs (100 atoms): 2,863 to 4,671 s each on 16 vCPUs (AMD EPYC, Intel Xeon).", "r²SCAN response to a field in our DFT code, 4 runs (100 atoms): 28 to 38 s each on one H100."]}